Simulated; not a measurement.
{"formula": "Mg2Cu", "space_group": "Fddd", "property": "phonon spectrum", "method": {"name": "harmonic phonons by finite displacements in r²SCAN", "program": "The DFT code for the forces and phonopy 4.13 for the interpolation, with our own scripts for the force constants and sums", "known_error": "In our tests on crystals that r²SCAN makes metals without moments, the entropy at 298 K was typically 2% from the measured one and at worst 13% too low (13 crystals), the highest optical frequency at Γ, without any longitudinal shift, typically 4% and at worst 14% (14), and the zone's boundary wasn't tested."}, "notes": ["The force constants are from frozen waves at 10 distinct wavevectors, on a superlattice that is at least 17 Å across. The softest waves were calculated again with more k-points.", "The electrons are smeared by 0.15 eV, which weakens any anomaly that comes from the Fermi surface.", "The sums over the modes are given whether or not the crystal survives to each temperature, and leave out anharmonicity, thermal expansion and the electrons' part.", "The k-points can move a metal's low modes far: in our tests a denser mesh raised one by half in one metal, and made a large imaginary one real in another.", "An instability that the Fermi surface causes between the calculated wavevectors could be missed, as could a weak one to a uniform strain.", "The Debye temperature is that of a Debye spectrum with the same mean frequency, and can lie far from the usual one, which rests on the sound waves.", "The dispersion's lines are in the reciprocal axes of the conventional cell, and run from Γ up to the wave that doubles the primitive cell. A point with * is interpolated, which is least sure for the lowest branches, and can make a real mode imaginary.", "Wavevectors q are in the reciprocal axes of the conventional cell. After ≡ comes the shortest equivalent one."], "values": {"has_imaginary_modes": false, "highest_frequency_cm-1": 282, "optical_frequencies_at_gamma_cm-1": [67, 69, 112, 122, 134, 135, 135, 138, 144, 144, 145, 147, 153, 163, 175, 177, 180, 215, 221, 222, 229, 232, 240, 246, 259, 263, 263, 264, 266, 267, 269, 272, 273], "frequencies_at_zone_boundary_cm-1": {"q = (0, 0, 1)": [41, 41, 48, 48, 98, 98, 121, 121, 135, 135, 140, 140, 147, 147, 156, 156, 158, 158, 178, 178, 222, 222, 224, 224, 237, 237, 258, 258, 260, 260, 264, 264, 270, 270, 272, 272], "q = (1/2, 1/2, 1/2)": [84, 88, 104, 108, 109, 116, 126, 134, 135, 136, 138, 138, 147, 153, 161, 163, 166, 175, 177, 193, 212, 219, 221, 227, 228, 241, 243, 244, 248, 254, 257, 260, 263, 263, 276, 282], "q = (0, 1, 0)": [88, 88, 95, 95, 118, 118, 126, 126, 132, 132, 134, 134, 142, 142, 151, 151, 193, 193, 199, 199, 211, 211, 230, 230, 241, 241, 243, 243, 247, 247, 251, 251, 260, 260, 277, 277], "q = (1, 0, 0) ≡ (0, 1, 1)": [95, 95, 96, 96, 109, 109, 123, 123, 130, 130, 139, 139, 141, 141, 151, 151, 195, 195, 196, 196, 214, 214, 232, 232, 236, 236, 242, 242, 243, 243, 250, 250, 266, 266, 278, 278]}, "dispersion_cm-1": {"(ζ, 0, 0)": {"ζ = 0": [0, 0, 0, 67, 69, 112, 122, 134, 135, 135, 138, 144, 144, 145, 147, 153, 163, 175, 177, 180, 215, 221, 222, 229, 232, 240, 246, 259, 263, 263, 264, 266, 267, 269, 272, 273], "ζ = 1/2*": [73, 84, 107, 116, 117, 122, 124, 126, 130, 132, 135, 145, 147, 149, 155, 166, 170, 174, 184, 195, 208, 210, 228, 229, 232, 236, 239, 241, 248, 259, 262, 264, 264, 268, 271, 273], "ζ = 1": [95, 95, 96, 96, 109, 109, 123, 123, 130, 130, 139, 139, 141, 141, 151, 151, 195, 195, 196, 196, 214, 214, 232, 232, 236, 236, 242, 242, 243, 243, 250, 250, 266, 266, 278, 278]}, "(0, ζ, 0)": {"ζ = 0": [0, 0, 0, 67, 69, 112, 122, 134, 135, 135, 138, 144, 144, 145, 147, 153, 163, 175, 177, 180, 215, 221, 222, 229, 232, 240, 246, 259, 263, 263, 264, 266, 267, 269, 272, 273], "ζ = 1/2*": [45, 56, 87, 94, 95, 115, 116, 121, 128, 137, 139, 140, 141, 142, 150, 156, 174, 176, 180, 200, 213, 222, 223, 224, 237, 239, 242, 249, 250, 252, 256, 265, 266, 272, 274, 277], "ζ = 1": [88, 88, 95, 95, 118, 118, 126, 126, 132, 132, 134, 134, 142, 142, 151, 151, 193, 193, 199, 199, 211, 211, 230, 230, 241, 241, 243, 243, 247, 247, 251, 251, 260, 260, 277, 277]}, "(0, 0, ζ)": {"ζ = 0": [0, 0, 0, 67, 69, 112, 122, 134, 135, 135, 138, 144, 144, 145, 147, 153, 163, 175, 177, 180, 215, 221, 222, 229, 232, 240, 246, 259, 263, 263, 264, 266, 267, 269, 272, 273], "ζ = 1/2*": [22, 24, 54, 60, 63, 115, 126, 127, 128, 139, 140, 142, 145, 147, 148, 154, 162, 168, 178, 179, 216, 223, 227, 228, 229, 240, 251, 259, 262, 263, 263, 266, 267, 270, 271, 273], "ζ = 1": [41, 41, 48, 48, 98, 98, 121, 121, 135, 135, 140, 140, 147, 147, 156, 156, 158, 158, 178, 178, 222, 222, 224, 224, 237, 237, 258, 258, 260, 260, 264, 264, 270, 270, 272, 272]}}, "density_of_states": {"bin_width_cm-1": 20, "percent_of_modes": [0, 0, 1, 3, 5, 8, 15, 11, 7, 5, 5, 12, 14, 14, 0]}, "mean_frequency_cm-1": 184, "mean_frequency_by_element_cm-1": {"Mg": 209, "Cu": 135}, "debye_temperature_of_the_mean_frequency_K": 353, "widest_gap_cm-1": 0, "zero_point_energy_meV_per_atom": 34.2, "vibrational_free_energy_meV_per_atom": {"50 K": 34, "100 K": 31, "200 K": 15, "298 K": -12, "600 K": -136, "1000 K": -361}, "vibrational_entropy_J_per_K_mol_atoms": {"50 K": 2.1, "100 K": 8.9, "200 K": 21.6, "298 K": 30.6, "600 K": 47.3, "1000 K": 59.9}, "isochoric_heat_capacity_J_per_K_mol_atoms": {"50 K": 5.4, "100 K": 14.5, "200 K": 21.4, "298 K": 23.2, "600 K": 24.5, "1000 K": 24.8}, "isochoric_specific_heat_at_298_K_J_per_g_K": 0.621, "mean_on_site_force_constant_N_per_m": {"Mg": 67, "Cu": 76}, "rms_displacement_along_one_axis_at_298_K_Å": {"Mg": 0.107, "Cu": 0.098}, "rms_displacement_along_one_axis_at_0_K_Å": {"Mg": 0.061, "Cu": 0.047}, "rms_displacement_by_axis_at_298_K_Å": {"Mg": {"a": 0.109, "b": 0.103, "c": 0.109}, "Cu": {"a": 0.097, "b": 0.098, "c": 0.098}}}, "measured": ["Measured: heat capacity 73.86 J/(mol K) (290 to 373 K, mean over 17-100 C).", "Measured: heat capacity 73.86 J/(mol K) (291 to 373 K, mean over 18-100 C).", "Measured: standard entropy 92.3 J/(mol K) (orthorhombic, 298 K).", "Measured: standard entropy 30.75 J/(K·mol of atoms) (298 K)."], "structure": {"origin_choice": 2, "cell": {"a": 5.221, "b": 8.96, "c": 18.2}, "sites": [["Mg", "16f", 0.125, 0.2909, 0.125], ["Mg", "16g", 0.125, 0.125, 0.5413], ["Cu", "16g", 0.125, 0.125, 0.2515]], "relaxed_in": "r²SCAN", "starting_structure": "a measured one from the Crystallography Open Database"}, "ground_state": {"method": "r²SCAN", "program": "dft", "energy_above_hull_meV_per_atom": 0, "magnetic_order": "none"}, "notes_on_the_results": {"notes": ["The zone's boundary is listed only where a wave doubles the cell. The softest mode there has 56% of its kinetic energy on Cu and 44% on Mg.", "The spectrum has no gap wider than 6 cm⁻¹."]}, "run_times": {"this_property": ["r²SCAN single point (12 atoms, 384 k-points): 15 s on 4 vCPUs (AMD EPYC).", "r²SCAN single point, 98 runs: from 14 s (12 atoms, 384 k-points) to 11 min (72 atoms, 64 k-points) on 16 vCPUs, summing to 3.2 h.", "phonopy, phonon spectrum and thermal properties from given force constants (12 atoms): 2 s on 4 vCPUs (Intel Xeon).", "phonopy, phonon density of states from given force constants (12 atoms): 1 s on 4 vCPUs (Intel Xeon).", "phonopy, phonon dispersion from given force constants (12 atoms): 1 s on 4 vCPUs (Intel Xeon).", "Together these used 51 vCPU-hours."]}}